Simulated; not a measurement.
{"material": "Ruddlesden–Popper Sr₅Ti₄O₁₃ with 2 La for Sr and 2 Na for Sr in 2 formula units, in the lowest arrangement found, stress-free", "wanted": "its permittivity, soft modes and gap, as a capacitor's dielectric", "series": ["Ruddlesden–Popper Sr₅Ti₄O₁₃ with 2 La for Sr in 2 formula units, made neutral, in the lowest arrangement found, stress-free: what makes it neutral changes", "Ruddlesden–Popper Sr₅Ti₄O₁₃ with n times 1 La for Sr and 1 Na for Sr, in the lowest arrangement found, stress-free: the share changes"], "method": "Plane-wave PAW DFT in VASP 6.6.1 (a patched build, r10 and r13), at 0 K and without spin, in a neutral periodic cell, Sr₆La₂Na₂Ti₈O₂₆. It has a cutoff of 600 eV, mostly the GW potentials, a correction for Pulay stress, and 16 k-points, moved a quarter of a step off Γ. The learned potential PET-MAD relaxed all 330 distinct arrangements of the added and missing atoms. It then searched for distortions from 222 shaken starts, and PBEsol relaxed its lowest 7 minima and went on from the lowest. The arrangements had two searches, of which the second and longer favoured symmetric ones, and replaced the first only if PBEsol put it 3 meV per formula unit lower. As the cell repeats, its added Na and La atoms form endless sheets of sites under 4 Å apart. Each functional relaxed the atoms and the lattice itself, and went on downhill wherever a vibration at Γ was unstable, alone or with a strain, whose stiffness was taken from the learned potential. So only distortions with this cell's period were tried. Force constants are by central differences: along all 129 directions in PBEsol, and along the soft and polar ones (35 in r²SCAN+rVV10 and 36 in the LDA) in the others, with PBEsol's between the rest. Optical permittivities and Born charges are by perturbation theory, which VASP doesn't have for meta-GGAs. So each permittivity that is labelled r²SCAN+rVV10 has that functional's structure and forces, but PBEsol's optical part and Born charges on that structure. For fields of 1 MV/cm, the atoms are relaxed at fixed strain under the field's forces on their zero-field Born charges, with the symmetry that the field leaves. Gaps are on a finer mesh through Γ. A hybrid's is for the r²SCAN+rVV10 structure, as PBEsol's gap there plus the hybrid's change from it on a coarse mesh. The dielectric-dependent hybrid is PBE0 with its share of exact exchange set to 1 over PBEsol's mean optical permittivity there. In r²SCAN+rVV10 the force on an atom of Na has a numerical ripple as it crosses the real-space grid. That was measured by sliding the whole crystal rigidly, at one k-point, and taken off the force constants, though some of it remains in the structure and in the values in a field. ", "definitions": "Permittivities are relative and at fixed strain, for one domain with classical ions at 0 K, and have no part from moving walls, hopping defects or carriers. a, b and c are the conventional axes of the ideal Ruddlesden–Popper structure, as this cell deforms them. Where it shears them, values along a, b and c are along the three perpendicular directions that lie nearest to them. A mean is a third of the trace. A numerical range is for every force constant being 0.1 eV/Å² stiffer or softer, and a permittivity is given as over a value where a direction that carries a dipole is too flat to resolve. The permittivity between two fields is the change in electric displacement over the change in field, each applied to the relaxed cell. An axis's soft mode is the lowest transverse vibration that gives at least a tenth of the ions' permittivity along it, or else the one that gives most. Where several give about a tenth, a slight change in the forces can change which that is. A negative frequency is an imaginary one. A polar distortion is one that allows a polarisation which the ions on their ideal sites wouldn't, and may be only a dopant's off-centring. Shifts are from the nearest ideal sites, less the anions' mean shift. Their polarisation has no part from the electrons, and includes that of the atoms that move around a dopant or vacancy, which isn't ferroelectricity. Space groups hold within 0.012 Å, and coordinations are Hoppe's effective ones. A cell's framework is the bonds of the cations on Ti's sites, up to 1.3 times each one's mean length. The cell counts as its phase while it keeps most of the ideal framework's bonds, gains few others, and keeps roughly its shape, so it may be tilted, distorted, or rebuilt around a dopant.", "known_errors": ["Against measurements, where the first method is judged by marks that were set beforehand. In these checks alone, a cell with any polar distortion counts as having a 1/ε of 0, since none of the measured crystals is ferroelectric.", "1/ε of titanates and KTaO₃ at room temperature, in r²SCAN+rVV10, PBEsol and the LDA: 5 values are off by a mean 46%, 61% and 32%, or with signs −43%, −61% and −12% (mark 20%). That misses. Scored again afterwards, with each polar cell's own permittivity: 5 values are off by a mean 36%, 42% and 32%, or with signs −33%, −41% and −12%.", "1/ε of rutile, titanates and BaZrO₃ under 50 K, in r²SCAN+rVV10, PBEsol and the LDA: 6 values are off by a mean 32%, 49% and 31%, or with signs −27%, −49% and −2.7% (mark 20%). That misses.", "1/ε between undoped oxides or their axes, in r²SCAN+rVV10, PBEsol and the LDA: 20 changes are off by 23%, 24% and 26% of their mean size (mark 50%); the sign is right in 20, 20 and 20 of 20 (mark 80%). That passes. Scored again afterwards, with each polar cell's own permittivity: 20 changes are off by 24%, 26% and 26% of their mean size; the sign is right in 20, 19 and 20 of 20.", "1/ε with doping or alloying, in rutile, perovskites and MgO, where Al in rutile has only a sign, in r²SCAN+rVV10, PBEsol and the LDA: 7 changes are off by 132%, 122% and 136% of their mean size (mark 50%); the sign is right in 8, 5 and 7 of 10 (mark 80%). That misses. Scored again afterwards, with each polar cell's own permittivity: 7 changes are off by 62%, 72% and 63% of their mean size; the sign is right in 8, 6 and 7 of 10.", "Whether a crystal, alloy or strained film is ferroelectric when cold, in r²SCAN+rVV10, PBEsol and the LDA: it's right in 17, 15 and 17 of 19 (mark 80%). That passes.", "SrTiO₃'s permittivity between ±1 MV/cm at room temperature, from a fit that is probably extrapolated, and which of two directions in rutile a field lowers more, in r²SCAN+rVV10, PBEsol and the LDA: 1 value is off by 39%, 54% and 17%, or with signs 39%, 54% and 17% (mark 30%); the sign is right in 1, 1 and 1 of 1 (mark 100%). That misses.", "Undoped oxides' soft modes at room temperature, in r²SCAN+rVV10, PBEsol and the LDA: 11 values are off by a mean 17%, 27% and 15%, or with signs −14%, −27% and −9% (mark 15%). That misses.", "Undoped oxides' lattice constants at room temperature, in r²SCAN+rVV10, PBEsol and the LDA: 12 values are off by a mean 0.2%, 0.3% and 1.2%, or with signs −0.2%, −0.3% and −1.2% (mark 0.5%). That passes.", "Undoped oxides' optical permittivity, which for the first method is PBEsol's on its structure, in r²SCAN+rVV10, PBEsol and the LDA: 7 values are off by a mean 15%, 16% and 15%, or with signs 15%, 16% and 15% (mark 10%). That misses.", "Undoped oxides' gaps, mostly optical ones, in HSE06, the dielectric-dependent hybrid, r²SCAN+rVV10, PBEsol and the LDA: 18 values are off by a mean 8%, 6%, 29%, 42% and 40%, or with signs −2.6%, 3.0%, −29%, −42% and −40% (mark 10%); 11 changes are off by 38%, 20%, 38%, 48% and 43% of their mean size (mark 50%); the sign is right in 10, 11, 10, 9 and 10 of 11 (mark 80%). That passes.", "A ferroelectric cell's permittivity is that of one frozen domain. So a dopant or strain that makes it more polar can lower it here, and yet raise it at room temperature, by bringing the Curie point nearer. No such permittivity has a check against measurements.", "A finer k-mesh moved a soft mode's force constant by up to 0.1 eV/Å² in rutile, anatase and SrTiO₃, which is about 3% of a permittivity of 100, and 30% of one of 1,000. Equivalent axes can differ by as much. Four cases were repeated whole on finer meshes, which moved their gaps by under 1%.", "In the first 63 repeats in Quantum ESPRESSO, with other potentials, PBEsol's 1/ε differed by a median 3%. Soft crystals differed more: KTaO₃'s permittivity was about 330 here and 2,500 there, and BaO's 109 and 75.", "A doped cell is one arrangement, and not an average over them. So the arrangement, and the cell's shape, can decide the sign of a change, and of a trend with the share.", "The learned potential slightly favours polar forms. Of the first 135 cells that were searched again from another seed, two ended lower, by 1 and 4 meV per formula unit. "], "doubts": ["Some of these results are doubtful; see the notes after them."], "static_permittivity_along_a_b_c": {"r²SCAN+rVV10": [130, 126, 24.6], "PBEsol": [160, 160, 26.1], "LDA": [108, 104, 24.5]}, "mean_static_permittivity": {"r²SCAN+rVV10": 93.4, "PBEsol": 115, "LDA": 78.8}, "principal_static_permittivities": {"r²SCAN+rVV10": [24.6, 118, 138], "PBEsol": [26.1, 143, 178], "LDA": [24.5, 98.0, 114]}, "optical_permittivity_along_a_b_c": {"PBEsol on the r²SCAN+rVV10 structure": [5.72, 5.72, 5.18], "PBEsol": [5.71, 5.71, 5.18], "LDA": [5.74, 5.74, 5.23]}, "along b (the most polarisable axis in PBEsol)": {"static_permittivity's_numerical_range": {"r²SCAN+rVV10": [116, 141], "PBEsol": [145, 178], "LDA": [97.8, 117]}, "permittivity_between_fields_of_±1_MV_per_cm": {"r²SCAN+rVV10": 109, "PBEsol": 129, "LDA": 99.0}, "polarisation_gained_in_each_field_uC_per_cm2": {"r²SCAN+rVV10": [9.37, 9.72], "PBEsol": [12.75, 9.99], "LDA": [8.49, 8.86]}, "energy_stored_in_each_field_J_per_cm3": {"r²SCAN+rVV10": [4.26, 4.56], "PBEsol": [5.25, 4.45], "LDA": [4.07, 4.32]}}, "soft_mode_along_a_b_c_per_cm": {"r²SCAN+rVV10": [107, 125, 183], "PBEsol": [5, 5, 372], "LDA": [116, 139, 191]}, "its_share_of_the_ions'_permittivity": {"r²SCAN+rVV10": [0.23, 0.12, 0.12], "PBEsol": [0.12, 0.12, 0.24], "LDA": [0.1, 0.2, 0.15]}, "the_cell's_lowest_and_highest_optical_vibration_per_cm": {"PBEsol": [5, 840]}, "gap_eV": {"r²SCAN+rVV10": 2.39, "PBEsol": 1.99, "LDA": 2.04, "HSE06": 3.56, "dielectric-dependent hybrid": 3.64}, "dielectric-dependent_hybrid's_share_of_exact_exchange": 0.181, "space_group": {"r²SCAN+rVV10": "P1, barely polar", "PBEsol": "Cc, with a polar distortion", "LDA": "P1, with a polar distortion"}, "a_b_c_A": {"r²SCAN+rVV10": [3.866, 3.869, 35.998], "PBEsol": [3.862, 3.862, 35.932], "LDA": [3.823, 3.827, 35.592]}, "angles_deg": {"r²SCAN+rVV10": [89.9, 90.1, 89.9], "PBEsol": [89.9, 90.1, 89.9], "LDA": [89.9, 90.1, 89.9]}, "volume_per_formula_unit_A3": {"r²SCAN+rVV10": 269.19, "PBEsol": 267.9, "LDA": 260.38}, "mean_polar_shift_of_Ti_along_a_b_c_A": {"r²SCAN+rVV10": [0.001, -0.001, -0.003], "PBEsol": [0.007, -0.007, -0.006], "LDA": [0.002, -0.002, -0.008]}, "polarisation_of_the_ions'_shifts_by_formal_charges_uC_per_cm2": {"r²SCAN+rVV10": 0.4, "PBEsol": 1.9, "LDA": 1.2}, "mean_angle_at_the_anions_that_join_octahedra_deg": {"r²SCAN+rVV10": 167.7, "PBEsol": 166.8, "LDA": 166.6}, "saddles_that_it_left": {"r²SCAN+rVV10": ["Cc, with a vibration of 24i per cm, for a gain of 0.43 meV per formula unit"], "LDA": ["Cc, with a vibration of 26i per cm, for a gain of 0.49 meV per formula unit"]}, "what_explains_them_in_r²SCAN+rVV10": {"by_element": {"Na": {"mean_bond_A": 2.632, "shortest_bond_A": 2.405, "coordination": 7.7, "largest_shift_A": 0.12, "mean_PBEsol_born_charge_along_a_b_c_e": [1.09, 1.09, 1.56]}, "La": {"mean_bond_A": 2.634, "shortest_bond_A": 2.456, "coordination": 10.2, "largest_shift_A": 0.13, "mean_PBEsol_born_charge_along_a_b_c_e": [4.26, 4.33, 3.48]}, "Sr": {"mean_bond_A": 2.699, "shortest_bond_A": 2.39, "coordination": 10.3, "largest_shift_A": 0.12, "mean_PBEsol_born_charge_along_a_b_c_e": [2.48, 2.48, 2.7]}, "Ti": {"mean_bond_A": 1.938, "shortest_bond_A": 1.766, "coordination": 5.7, "largest_shift_A": 0.25, "mean_PBEsol_born_charge_along_a_b_c_e": [6.7, 6.69, 5.49]}, "O": {"largest_shift_A": 0.38, "mean_PBEsol_born_charge_along_a_b_c_e": [-3.05, -3.05, -2.7]}}, "framework's_bonds": {"ideal": 48, "lost": 0, "new": 0}, "valence_edge": {"over_the_mean_potential_at_the_oxygen_cores_eV": 122.16, "elements'_shares": {"O": 0.98}}, "conduction_edge": {"over_the_mean_potential_at_the_oxygen_cores_eV": 124.54, "elements'_shares": {"Ti": 0.95}}}, "changes": {"from": "Ruddlesden–Popper Sr₅Ti₄O₁₃, stress-free", "1000 over the mean static permittivity": {"r²SCAN+rVV10": 8.2, "PBEsol": 7.6, "LDA": 7.9, "methods_agree_on_the_sign": "yes"}, "the permittivity between fields of ±1 MV/cm along the most polarisable axis": {"r²SCAN+rVV10": -58.0, "PBEsol": -62.0, "LDA": -51.0, "methods_agree_on_the_sign": "yes"}, "the gap, in eV": {"r²SCAN+rVV10": 0.14, "PBEsol": 0.15, "LDA": 0.2, "HSE06": 0.18, "dielectric-dependent hybrid": 0.25, "methods_agree_on_the_sign": "yes"}}, "r²SCAN+rVV10_structure": {"cell_A": [[3.868, 3.871, 0.001], [3.864, -3.866, -0.005], [-1.926, -1.949, -17.999]], "fractional_positions": {"Na": "0.2023 0.5098 0.4296; 0.7252 0.9971 0.4295", "La": "0.1153 0.5012 0.2238; 0.6068 0.0052 0.2237", "Sr": "0.9981 0.4980 0.9964; 0.2849 0.9996 0.5689; 0.3908 0.9981 0.7800; 0.5002 0.9973 0.9960; 0.7841 0.5001 0.5689; 0.8904 0.4983 0.7800", "Ti": "0.3341 0.4989 0.6665; 0.4441 0.4982 0.8873; 0.1682 0.0022 0.3389; 0.8330 0.9997 0.6665; 0.0559 0.0013 0.1081; 0.9447 0.9979 0.8873; 0.6690 0.5024 0.3389; 0.5524 0.4998 0.1081", "O": "0.0886 0.2467 0.6709; 0.0828 0.7467 0.6710; 0.1845 0.2627 0.8960; 0.2120 0.7631 0.8945; 0.2925 0.4991 0.5630; 0.3795 0.4978 0.7833; 0.3948 0.2715 0.3298; 0.5909 0.2525 0.6757; 0.3480 0.2040 0.1057; 0.6805 0.2338 0.8900; 0.1881 0.9849 0.4365; 0.7706 0.0013 0.5630; 0.1378 0.0112 0.2162; 0.9042 0.0017 0.7833; 0.9843 0.9950 0.0025; 0.4287 0.7700 0.3245; 0.5853 0.7524 0.6758; 0.2608 0.7048 0.1097; 0.7101 0.7334 0.8886; 0.9192 0.7388 0.3133; 0.8927 0.2376 0.3176; 0.7684 0.7906 0.1196; 0.8511 0.2921 0.1158; 0.7491 0.5106 0.4365; 0.5783 0.4861 0.2162; 0.5176 0.5062 0.0025"}}, "notes_on_the_results": {"doubts": ["In PBEsol and the LDA the cell is polar, so its permittivity may be a frozen ferroelectric's, and far from that at room temperature.", "In PBEsol a vibration is so flat that the space group, and the directions of any tilts or polarisation, aren't settled."]}, "run_times": ["a search with the learned potential PET-MAD (44 atoms): 415 s on 16 vCPUs (Intel Xeon).", "a search with the learned potential PET-MAD (44 atoms): 849 s on 32 vCPUs (AMD EPYC).", "PBEsol relaxation in VASP, 12 runs (44 atoms): 652 to 1,379 s each on 32 vCPUs (AMD EPYC, Intel Xeon).", "PBEsol forces on displaced atoms in VASP, 23 runs (44 atoms): 862 to 2,447 s each on 32 vCPUs (AMD EPYC, Intel Xeon).", "r²SCAN+rVV10 relaxation in VASP, 5 runs (44 atoms): 3,147 to 3,656 s each on 32 vCPUs (AMD EPYC, Intel Xeon).", "PBEsol permittivity and Born charges by perturbation theory in VASP, 2 runs (44 atoms): 5,679 to 8,648 s each on 32 vCPUs (AMD EPYC, Intel Xeon).", "r²SCAN+rVV10 forces on displaced atoms in VASP, 59 runs (44 atoms): 1,073 to 2,616 s each on 32 vCPUs (AMD EPYC, Intel Xeon).", "r²SCAN+rVV10 forces on a crystal that slides across the grid in VASP, 9 runs (44 atoms): 1,219 to 3,465 s each on 16 vCPUs (AMD EPYC, Intel Xeon).", "r²SCAN+rVV10 relaxation under constant forces in VASP, 7 runs (44 atoms): 2,514 to 5,088 s each on 32 vCPUs (AMD EPYC, Intel Xeon).", "r²SCAN+rVV10 levels on a fine mesh in VASP (44 atoms): 1,049 s on 32 vCPUs (Intel Xeon).", "PBEsol relaxation under constant forces in VASP, 4 runs (44 atoms): 530 to 1,311 s each on 32 vCPUs (AMD EPYC).", "PBEsol levels on a fine mesh in VASP, 2 runs (44 atoms): 556 to 598 s each on 32 vCPUs (AMD EPYC).", "LDA relaxation in VASP, 4 runs (44 atoms): 453 to 1,348 s each on 32 vCPUs (AMD EPYC, Intel Xeon).", "LDA forces on displaced atoms in VASP, 22 runs (44 atoms): 469 to 2,662 s each on 32 vCPUs (AMD EPYC, Intel Xeon).", "LDA permittivity and Born charges by perturbation theory in VASP (44 atoms): 10,197 s on 32 vCPUs (AMD EPYC).", "LDA relaxation under constant forces in VASP, 5 runs (44 atoms): 580 to 1,635 s each on 32 vCPUs (AMD EPYC).", "LDA levels on a fine mesh in VASP (44 atoms): 686 s on 32 vCPUs (AMD EPYC).", "HSE06 single point in VASP (44 atoms): 3,757 s on 32 vCPUs (Intel Xeon).", "dielectric-dependent hybrid single point in VASP (44 atoms): 2,702 s on 32 vCPUs (Intel Xeon)."]}